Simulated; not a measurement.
{"formula": "CaCu2O3", "space_group": "Cmmm", "property": "lattice thermal conductivity", "of": {"temperature_K": 300}, "method": {"name": "harmonic phonons by finite displacements in r²SCAN", "program": "Our DFT code for the forces and phonopy 4.13 for the interpolation, with our own scripts for the force constants and sums", "known_error": "In our tests of r²SCAN, 11 of 136 crystals with a measured structure had an imaginary mode, and in 7 crystals whose lowest mode was at 20i to 73i cm⁻¹, VASP's lay within 9 cm⁻¹ of it."}, "notes": ["Its magnetic state has less symmetry than its space group, as has any distortion that comes with it, which can split modes, and where it makes two kinds of one named point, the softer is listed.", "Wavevectors q are in the reciprocal axes of the conventional cell. After ≡ comes the shortest equivalent one.", "The remaining notes are on the crystal's structure and ground state.", "r²SCAN can choose the wrong magnetic order, or give one to a crystal that really has none."], "caution": "Some of these results are doubtful; see the notes after them.", "values": {"conductivity_W_per_m_K": null}, "structure": {"cell": {"a": 3.871, "b": 11.393, "c": 3.224}, "sites": [["Ca", "2a", 0, 0, 0], ["Cu", "4j", 0, 0.334, 0.5], ["O", "2c", 0.5, 0, 0.5], ["O", "4j", 0, 0.166, 0.5]], "relaxed_in": "r²SCAN", "starting_structure": "a calculated one from the Open Quantum Materials Database"}, "ground_state": {"method": "r²SCAN", "program": "our DFT code", "energy_above_hull_meV_per_atom": 41, "magnetic_order": "antiferromagnetic"}, "notes_on_the_results": {"notes": ["No conductivity was calculated, since the Boltzmann equation needs every phonon to be real.", "There are imaginary modes at 1 of the 10 wavevectors that were calculated. The lowest calculated mode is 14i cm⁻¹ at the zone-boundary point q = (1, 0, 0) ≡ (0, 1, 0). It has 43% of its kinetic energy on Cu, 38% on O and 19% on Ca, and moves the atoms mostly along c. O moves furthest. So the crystal would probably distort at 0 K, unless zero-point motion prevents it. Heat can make such a structure stable, which harmonic phonons can't show.", "The remaining notes are on the crystal's structure and ground state.", "Without a U, the gap in r²SCAN of a compound with moments on an open d shell can be several times too narrow."]}, "run_times": {"this_property": ["Our DFT code, r²SCAN single point, 82 runs (spin-polarised): from 10 s (12 atoms, 192 k-points) to 74 s (24 atoms, 96 k-points) on 16 vCPUs (AMD EPYC), summing to 46 min.", "Our DFT code, PBEsol+U single point, 4 runs (12 atoms, spin-polarised): from 5 s (45 k-points, light settings) to 8 s (60 k-points) on 4 vCPUs (AMD EPYC), summing to 26 s.", "Our DFT code, PBEsol+U single point (12 atoms, 300 k-points, spin-polarised): 11 s on 16 vCPUs (AMD EPYC).", "Our DFT code, PBEsol+U search for the lowest filling of the orbitals, 2 runs (12 atoms, 18 k-points, spin-polarised, light settings): 4 to 6 s each on 4 vCPUs (AMD EPYC).", "Our DFT code, PBEsol+U relaxation (12 atoms, 60 k-points, spin-polarised, 6 steps): 15 s on 4 vCPUs (AMD EPYC).", "Our DFT code, PBEsol+U single point with band energies, 2 runs (12 atoms, 300 k-points, spin-polarised): 14 s (bands at 115 k-points) and 15 s (bands at 36 k-points) on 16 vCPUs (AMD EPYC).", "Our DFT code, PBEsol+U DFPT permittivity and Born charges with their ground state (12 atoms, 147 k-points, 600-point k-mesh for the field's response in a reduced basis, spin-polarised): 3.7 min on 16 vCPUs (AMD EPYC).", "phonopy, phonon spectrum and thermal properties from given force constants (6 atoms): 2 s on 4 vCPUs (AMD EPYC).", "phonopy, phonon density of states from given force constants (6 atoms): 2 s on 4 vCPUs (AMD EPYC).", "Together these used 13 vCPU-hours."]}}